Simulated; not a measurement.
{"formula": "Sr3AgO4", "space_group": "P4/mmm", "property": "magnetocrystalline anisotropy and orbital moments", "method": {"name": "r²SCAN with spin–orbit coupling, by second variation with a local stand-in for r²SCAN's exchange–correlation kernel in the spins' response", "program": "dft", "known_error": "On 20 ferromagnetic metals in our tests, given their measured structures and orders, it had the measured easy direction for 15 and the anisotropy constant within a factor of two for 10, but another order can reverse its sign."}, "notes": ["These values belong to the calculated collinear order, which may well not be the real one, and another order would have others.", "The finest k-mesh has 1,296 points, with 145 empty bands and a smearing of 0.1 eV.", "An element's sites are numbered as they come in the structure.", "The remaining notes are on the crystal's structure and ground state.", "Without a U, r²SCAN can turn an insulating oxide or halide with moments into a metal.", "r²SCAN can give a metal moments that are too large, or that the real one lacks, and can choose the wrong order."], "caution": "The crystal's structure or ground state is in some doubt; see the notes after the results.", "structure": {"cell": {"a": 3.603, "c": 9.933}, "sites": [["Ag", "1a", 0, 0, 0], ["Sr", "1b", 0, 0, 0.5], ["Sr", "2h", 0.5, 0.5, 0.2355], ["O", "1c", 0.5, 0.5, 0], ["O", "1d", 0.5, 0.5, 0.5], ["O", "2g", 0, 0, 0.238]], "relaxed_in": "r²SCAN", "starting_structure": "a calculated one from the Alexandria database"}, "values": {"anisotropy_constant_MJ_per_m3": null}, "ground_state": {"method": "r²SCAN", "program": "dft", "energy_above_hull_meV_per_atom": 98, "magnetic_order": "antiferromagnetic", "kind_of_order_is_decided_in_this_method": false}, "notes_on_the_results": {"notes": ["None of the figures below is given as a value, since it is an oxide or a halide that comes out as a metal, which is often false and then spoils the anisotropy.", "Spin–orbit coupling is added to the collinear state by second variation. In r²SCAN the spin moments within atomic spheres are Ag ±0.32, O1 ±0.42, O3 ±0.15 μB. The magnetic atoms are taken to be those of Ag.", "The easy axis comes out as c. Spins at right angles to it, along a, cost 0.102 meV per magnetic atom more, so K = 0.126 MJ/m³, to within about 0.004 from the k-points and their smearing.", "Orbital moments within atomic spheres, in second variation, with the spins along c and then along a, and positive where parallel to the atom's spin: Ag 0.035 and 0.061; O1 −0.007 and −0.007; O3 0.000 and −0.005 μB.", "In the calculated order, spins are parallel out to 8.06 Å, and opposed in all of the Ag–Ag pairs at 9.93 Å and in none at 10.19 Å. The real crystal's pattern can be another.", "The remaining notes are on the crystal's structure and ground state.", "The magnetic order is undecided, since the lowest states are too close to rank with confidence.", "Its largest moments lie on anions, and r²SCAN could have missed a gap that needs a distortion, or an order of the orbitals or charges."]}, "run_times": {"this_property": ["r²SCAN single point with force-theorem magnetic anisotropy, 2 runs (16 atoms, 162 k-points, spin-polarised): 33 s and 2.0 min (1,296-point k-mesh for the non-self-consistent bands) on 16 vCPUs (AMD EPYC).", "pymatgen, Ewald sums of magnetic dipoles: 1 s on 4 vCPUs (AMD EPYC).", "Together these used 41 vCPU-minutes."]}}